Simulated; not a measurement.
{"formula": "AgNiAlF6", "space_group": "P-31c", "property": "lattice thermal conductivity", "of": {"temperature_K": 600}, "method": {"name": "the phonons' Boltzmann equation with three-phonon, four-phonon and isotope scattering but none by spins, and wave-like tunnelling between branches, on forces from r²SCAN+U", "program": "The DFT code, phono3py 4.13 and FourPhonon 1.3, with our own scripts for the force constants", "known_error": "In our test of r²SCAN near 300 K on 7 crystals with such strongly damped phonons, it was typically a factor of 1.4 from the measured value, and mostly too low. None of those was a metal or a magnet, or held hydrogen."}, "notes": ["The crystal is taken as perfectly ordered, and any mixing of its elements on one kind of site, as in a solid solution, would usually lower the conductivity, and greatly if their masses differ widely.", "The conductivity is a mean over directions, for the perfect lattice as it is at 0 K, whether or not that survives to this temperature.", "The force constants were fitted to the forces in 78 randomly displaced supercells, with Born charges found by perturbation theory with PBEsol+U, on the crystal as relaxed in that, with a U of 6.2 eV on Ni.", "The forces are those of the ferromagnetic state that was calculated, at 0 K. Heat that the spins carry is left out, and so is their scattering of phonons. That scattering would lower the lattice's part, above all where the spins are disordered. In our test at 300 K, MnF₂, MnO and MnTe, and NiO and Fe₂O₃ with a U, came out at 0.7 to 1.4 times their measured conductivities, but Cr₂O₃ at 3.4 times.", "The strongest bonds set the cubic forces' share, which says little of a loosely held atom.", "The carriers' medians are weighted by the heat that each mode carries, and that of the free path needn't be the product of the other two. These medians follow whichever modes still carry the heat, so more scattering can raise them.", "The carriers' speed along a direction is only its part that way, and the figures that name no direction are of the mean.", "Branches are counted from the lowest at each wavevector.", "The phonons' mesh has 405 wavevectors, and a listed mode's share of the heat is that of all its equivalent wavevectors together. The modes nearest Γ also stand for the longer waves that the mesh misses, so their shares, and those of the lowest frequencies, depend on the mesh. The four-phonon rates are sampled at random, so the lifetime and share of a mode that is scattered mostly that way can be far off.", "Tunnelling between branches is in the conductivity, and is left out of the shares of the heat and of the medians.", "The heat capacity and the diffusivity too are the vibrations' alone.", "Wavevectors q are in the reciprocal axes of the conventional cell.", "The remaining notes are on the crystal's structure and ground state.", "In our tests on five chlorides and bromides, the gap in r²SCAN with a U was up to 1.5 eV too narrow. We have tested no fluoride, whose gap may be several eV too narrow.", "r²SCAN+U can choose the wrong magnetic order, or give one to a crystal that really has none."], "caution": "Some of these results are doubtful; see the notes after them.", "structure": {"cell": {"a": 5.107, "c": 10.384}, "sites": [["Ag", "2b", 0, 0, 0], ["Ni", "2c", "1/3", "2/3", 0.25], ["Al", "2d", "2/3", "1/3", 0.25], ["F", "12i", 0.0284, 0.385, 0.6517]], "relaxed_in": "r²SCAN+U (U = 2.4 eV on Ni)", "starting_structure": "a calculated one from the Alexandria database"}, "values": {"conductivity_W_per_m_K": 1.3, "conductivity_by_axis_W_per_m_K": {"a": 1.6, "b": 1.6, "c": 0.64}, "isotopically_pure_conductivity_W_per_m_K": 1.3, "conductivity_in_100_nm_grains_W_per_m_K": 1.2, "conductivity_by_axis_within_one_100_nm_grain_W_per_m_K": {"a": 1.6, "b": 1.6, "c": 0.61}, "frequency_below_which_heat_is_carried_in_100_nm_grains_cm-1": {"50%": 61, "90%": 267}, "percent_of_heat_by_the_lowest_three_branches_in_100_nm_grains": 41, "lattice_thermal_diffusivity_mm2_per_s": 0.43, "isochoric_heat_capacity_MJ_per_m3_K": 3.01, "heat_carriers": {"median_free_path_nm": 2.6, "median_speed_km_per_s": 1.9, "median_lifetime_ps": 1.5, "percent_of_heat_capacity_that_carries_half_the_heat": 3.0}, "heat_carriers_along_the_best_direction": {"median_speed_km_per_s": 1.6, "median_lifetime_ps": 1.4, "percent_of_heat_capacity_that_carries_half_the_heat": 2.0}, "heat_carriers_along_the_worst_direction": {"median_speed_km_per_s": 1.3, "median_lifetime_ps": 2.1, "percent_of_heat_capacity_that_carries_half_the_heat": 0.79}, "frequency_below_which_heat_is_carried_cm-1": {"50%": 59, "90%": 262}, "percent_of_heat_by_frequency_cm-1": {"0 to 50": 42, "50 to 100": 26, "100 to 150": 7, "150 to 200": 6, "200 to 250": 8, "250 to 300": 3, "300 to 350": 1, "350 to 400": 2, "400 to 450": 1, "over 450": 5}, "percent_of_heat_by_branch": {"1": 12, "2": 17, "3": 14, "4": 12, "5": 6, "6": 4, "7 to 54": 36}, "modes_that_carry_the_most_heat": [{"branch": 3, "at": "q = (1/9, 0, 0)", "equivalent_wavevectors": 6, "frequency_cm-1": 44, "speed_km_per_s": 4.8, "lifetime_ps": 3.9, "percent_of_heat": 5.6}, {"branch": 4, "at": "q = (1/9, 0, 1/5)", "equivalent_wavevectors": 12, "frequency_cm-1": 48, "speed_km_per_s": 4.5, "lifetime_ps": 2.6, "percent_of_heat": 5.1}, {"branch": 2, "at": "q = (1/9, 0, 1/5)", "equivalent_wavevectors": 12, "frequency_cm-1": 24, "speed_km_per_s": 2.5, "lifetime_ps": 6.3, "percent_of_heat": 3.9}, {"branch": 2, "at": "q = (1/9, 0, 0)", "equivalent_wavevectors": 6, "frequency_cm-1": 22, "speed_km_per_s": 2.6, "lifetime_ps": 5.8, "percent_of_heat": 2.4}, {"branch": 5, "at": "q = (1/9, 0, 2/5)", "equivalent_wavevectors": 12, "frequency_cm-1": 59, "speed_km_per_s": 3.6, "lifetime_ps": 1.9, "percent_of_heat": 1.9}, {"branch": 1, "at": "q = (1/9, 0, 1/5)", "equivalent_wavevectors": 12, "frequency_cm-1": 21, "speed_km_per_s": 2.0, "lifetime_ps": 4.4, "percent_of_heat": 1.8}, {"branch": 3, "at": "q = (0, 0, 1/5)", "equivalent_wavevectors": 2, "frequency_cm-1": 23, "speed_km_per_s": 3.5, "lifetime_ps": 8.6, "percent_of_heat": 1.7}, {"branch": 1, "at": "q = (1/9, 0, 2/5)", "equivalent_wavevectors": 12, "frequency_cm-1": 30, "speed_km_per_s": 1.9, "lifetime_ps": 4.9, "percent_of_heat": 1.4}], "heat_capacity_weighted_anharmonic_linewidth_percent_of_frequency": 6.2, "cubic_forces_at_classical_thermal_displacements_percent_of_harmonic": 25, "four_phonon_percent_of_heat_carrying_phonons_scattering": 26, "tunnelling_percent_of_conductivity": 36}, "ground_state": {"method": "r²SCAN+U", "program": "dft", "energy_above_hull_meV_per_atom": 36, "magnetic_order": "ferromagnetic", "kind_of_order_is_decided_in_this_method": false}, "notes_on_the_results": {"notes": ["The conductivity would be 26% higher without four-phonon scattering, and unchanged in the relaxation-time approximation.", "Our own correction for the longest sound waves, which phono3py's mesh samples poorly, gives 6% of the conductivity.", "The grains' walls are taken to scatter every phonon. The conductivity in grains includes 0.47 W/(m K) of tunnelling, which was calculated again with the walls' scattering added to the modes' widths. The values by axis within one grain include tunnelling.", "Tunnelling isn't calculated again for the mean values without four-phonon scattering and with one isotope of each element, but is held at 0.47 W/(m K).", "By the fitted force constants, the lowest optical mode at Γ is 51 cm⁻¹, moving the atoms mostly perpendicular to c, with 58% of its kinetic energy on F, 30% on Ni and 13% on Al; and the lowest mode of the waves that double the cell, at A, is 31 cm⁻¹, moving the atoms mostly perpendicular to c, with 40% of its kinetic energy on F, 30% on Ag and 21% on Ni. Under 40 cm⁻¹ the fit can be off by tens of cm⁻¹, and can hide a weak instability. A mode can be low because its atoms are heavy, so these shares needn't show which atom is held most loosely.", "At 600 K its phonons are strongly damped. Heat then also shifts their frequencies, which is left out, and can change the value by a third or more.", "A separate calculation of its harmonic spectrum, by frozen waves, found no imaginary mode at its own wavevectors.", "The remaining notes are on the crystal's structure and ground state.", "The magnetic order is undecided, since the lowest states are too close to rank with confidence."]}, "run_times": {"this_property": ["Drawing of randomly displaced supercells: 2 s on 4 vCPUs (AMD EPYC).", "r²SCAN+U single point, 82 runs (spin-polarised): from 10 s (54 atoms, 6 k-points) to 61 s (90 atoms, 2×2×2 k-mesh) on 16 vCPUs (AMD EPYC), summing to 39 min.", "PBEsol+U single point, 2 runs (18 atoms, spin-polarised): 9 s (48 k-points) and 26 s (256 k-points) on 4 vCPUs (AMD EPYC).", "PBEsol+U relaxation (18 atoms, 48 k-points, spin-polarised, 5 steps): 16 s on 4 vCPUs (AMD EPYC).", "PBEsol+U single point with band energies, 2 runs (18 atoms, 256 k-points, spin-polarised): 13 s (bands at 35 k-points) and 14 s (bands at 33 k-points) on 16 vCPUs (AMD EPYC).", "PBEsol+U DFPT permittivity and Born charges with their ground state (18 atoms, 75 k-points, further k-points of its own for the field's response, spin-polarised): 36 s on 16 vCPUs (AMD EPYC).", "phono3py and FourPhonon, phonon Boltzmann transport with three-phonon scattering and randomly sampled four-phonon processes, after a fit of force constants to given forces (18 atoms, 405 three-phonon q-points): 5.2 min on 16 vCPUs (AMD EPYC).", "Together these used 12 vCPU-hours."]}}